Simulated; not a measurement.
{"formula": "SrCaLaSbO6", "space_group": "Pc", "property": "Raman spectrum", "method": {"name": "harmonic modes at Γ, from force constants, Born charges and Raman tensors by perturbation theory in r²SCAN, with Placzek's formula for a powder's areas at 532 nm and 300 K, off resonance", "program": "The DFT code, with our own scripts for the modes, their symmetries and their areas", "known_error": "In our tests on 40 insulators, half of 110 measured Raman lines were met within 1.4%, and nine in ten within 7%; the line of largest area was the one that is measured strongest in 8 of 10 crystals (whose spectra we took from memory), and no efficiency was set against a measured one."}, "notes": ["Strongest means of largest area. Widths aren't calculated, and a narrow line may stand taller.", "Only a few kinds of bond are examined in naming a mode's motion, so it may also stretch others.", "Polar modes are given at their transverse frequencies, with only the Raman area that is scattered within about 15 cm⁻¹ of those. Their longitudinal and oblique waves scatter at other frequencies, and are left out of the lines, the total and the shares.", "Stability away from Γ wasn't calculated.", "The values leave out spin–orbit coupling.", "The remaining notes are on the crystal's structure and ground state.", "The gap in r²SCAN is typically 20 to 30% too narrow, by our tests."], "values": {"lines_allowed_by_symmetry": 57, "strongest_line_cm-1": 684, "strongest_line_percent_of_area": 23, "strongest_line_efficiency_1e-9_per_cm_per_sr": 73, "total_efficiency_1e-9_per_cm_per_sr": 320, "lines": [{"frequency_cm-1": 85, "symmetry": "A″", "area_percent_of_strongest": 2, "kinetic_energy_and_motion": "La 37%, Sr 29%, Sb 17%"}, {"frequency_cm-1": 100, "symmetry": "A′", "area_percent_of_strongest": 8, "kinetic_energy_and_motion": "La 74%"}, {"frequency_cm-1": 104, "symmetry": "A″", "area_percent_of_strongest": "<1", "kinetic_energy_and_motion": "La 83%"}, {"frequency_cm-1": 107, "symmetry": "A′", "area_percent_of_strongest": 4, "kinetic_energy_and_motion": "O 29%, La 27%, Sr 26%"}, {"frequency_cm-1": 114, "symmetry": "A″", "area_percent_of_strongest": "<1", "kinetic_energy_and_motion": "Sr 80%"}, {"frequency_cm-1": 118, "symmetry": "A′", "area_percent_of_strongest": 4, "kinetic_energy_and_motion": "Sr 60%, La 20%"}, {"frequency_cm-1": 125, "symmetry": "A′", "area_percent_of_strongest": 14, "kinetic_energy_and_motion": "La 38%, O 26%, Sr 24%"}, {"frequency_cm-1": 128, "symmetry": "A′", "area_percent_of_strongest": 2, "kinetic_energy_and_motion": "Sr 46%, O 24%"}, {"frequency_cm-1": 135, "symmetry": "A″", "area_percent_of_strongest": 2, "kinetic_energy_and_motion": "Sr 58%, La 19%, O 18%"}, {"frequency_cm-1": 143, "symmetry": "A″", "area_percent_of_strongest": "<1", "kinetic_energy_and_motion": "La 28%, Sb 27%, O 26%"}, {"frequency_cm-1": 149, "symmetry": "A″", "area_percent_of_strongest": 23, "kinetic_energy_and_motion": "La 53%, Sr 30%"}, {"frequency_cm-1": 151, "symmetry": "A′", "area_percent_of_strongest": 4, "kinetic_energy_and_motion": "Sb 36%, Sr 20%, O 16%"}, {"frequency_cm-1": 157, "symmetry": "A″", "area_percent_of_strongest": 5, "kinetic_energy_and_motion": "Sb 37%, O 35%, Sr 21%"}, {"frequency_cm-1": 159, "symmetry": "A′", "area_percent_of_strongest": 3, "kinetic_energy_and_motion": "Sr 32%, O 27%, Sb 19%"}, {"frequency_cm-1": 166, "symmetry": "A″", "area_percent_of_strongest": 7, "kinetic_energy_and_motion": "O 35%, Sr 32%, Sb 20%"}, {"frequency_cm-1": 171, "symmetry": "A″", "area_percent_of_strongest": 18, "kinetic_energy_and_motion": "O 47%, Sb 30%"}, {"frequency_cm-1": 188, "symmetry": "A′", "area_percent_of_strongest": 17, "kinetic_energy_and_motion": "O 57%, Sr 23%, La 19%; turns SbO₆ groups"}, {"frequency_cm-1": 208, "symmetry": "A″", "area_percent_of_strongest": 21, "kinetic_energy_and_motion": "O 88%; turns SbO₆ groups"}, {"frequency_cm-1": 215, "symmetry": "A′", "area_percent_of_strongest": 17, "kinetic_energy_and_motion": "O 88%; turns SbO₆ groups"}, {"frequency_cm-1": 232, "symmetry": "A″", "area_percent_of_strongest": 1, "kinetic_energy_and_motion": "Ca 62%, O 33%"}, {"frequency_cm-1": 241, "symmetry": "A″", "area_percent_of_strongest": "<1", "kinetic_energy_and_motion": "O 79%; bends SbO₆ groups"}, {"frequency_cm-1": 250, "symmetry": "A′", "area_percent_of_strongest": 1, "kinetic_energy_and_motion": "Ca 61%, O 27%"}, {"frequency_cm-1": 261, "symmetry": "A′", "area_percent_of_strongest": 1, "kinetic_energy_and_motion": "Ca 49%, O 45%"}, {"frequency_cm-1": 264, "symmetry": "A″", "area_percent_of_strongest": 6, "kinetic_energy_and_motion": "O 83%; turns SbO₆ groups"}, {"frequency_cm-1": 268, "symmetry": "A′", "area_percent_of_strongest": "<1", "kinetic_energy_and_motion": "Ca 55%, O 36%"}, {"frequency_cm-1": 270, "symmetry": "A″", "area_percent_of_strongest": "<1", "kinetic_energy_and_motion": "O 70%, Ca 24%; bends SbO₆ groups"}, {"frequency_cm-1": 275, "symmetry": "A′", "area_percent_of_strongest": 8, "kinetic_energy_and_motion": "O 93%; turns SbO₆ groups"}, {"frequency_cm-1": 282, "symmetry": "A″", "area_percent_of_strongest": "<1", "kinetic_energy_and_motion": "Ca 69%, O 22%"}, {"frequency_cm-1": 290, "symmetry": "A′", "area_percent_of_strongest": 2, "kinetic_energy_and_motion": "O 50%, Ca 31%, Sb 17%"}, {"frequency_cm-1": 292, "symmetry": "A″", "area_percent_of_strongest": 2, "kinetic_energy_and_motion": "O 45%, Ca 40%"}, {"frequency_cm-1": 298, "symmetry": "A′", "area_percent_of_strongest": "<1", "kinetic_energy_and_motion": "O 70%, Sb 17%; bends SbO₆ groups"}, {"frequency_cm-1": 322, "symmetry": "A″", "area_percent_of_strongest": 2, "kinetic_energy_and_motion": "O 72%, Ca 17%; bends SbO₆ groups"}, {"frequency_cm-1": 341, "symmetry": "A′", "area_percent_of_strongest": 7, "kinetic_energy_and_motion": "O 47%, Ca 30%, Sb 19%; bends SbO₆ groups"}, {"frequency_cm-1": 345, "symmetry": "A″", "area_percent_of_strongest": 6, "kinetic_energy_and_motion": "O 65%, Sb 33%; bends SbO₆ groups"}, {"frequency_cm-1": 351, "symmetry": "A′", "area_percent_of_strongest": 14, "kinetic_energy_and_motion": "O 89%; bends SbO₆ groups"}, {"frequency_cm-1": 361, "symmetry": "A′", "area_percent_of_strongest": 6, "kinetic_energy_and_motion": "O 76%, Sb 20%; bends SbO₆ groups"}, {"frequency_cm-1": 369, "symmetry": "A′", "area_percent_of_strongest": 5, "kinetic_energy_and_motion": "O 76%, Sb 20%; bends SbO₆ groups"}, {"frequency_cm-1": 374, "symmetry": "A″", "area_percent_of_strongest": 7, "kinetic_energy_and_motion": "O 94%; bends SbO₆ groups"}, {"frequency_cm-1": 395, "symmetry": "A″", "area_percent_of_strongest": 1, "kinetic_energy_and_motion": "O 73%, Sb 18%; bends SbO₆ groups"}, {"frequency_cm-1": 404, "symmetry": "A′", "area_percent_of_strongest": 20, "kinetic_energy_and_motion": "O 96%; bends SbO₆ groups"}, {"frequency_cm-1": 411, "symmetry": "A′", "area_percent_of_strongest": 29, "kinetic_energy_and_motion": "O 97%; bends SbO₆ groups"}, {"frequency_cm-1": 411, "symmetry": "A″", "area_percent_of_strongest": 21, "kinetic_energy_and_motion": "O 97%; bends SbO₆ groups"}, {"frequency_cm-1": 424, "symmetry": "A′", "area_percent_of_strongest": 16, "kinetic_energy_and_motion": "O 90%; bends SbO₆ groups"}, {"frequency_cm-1": 450, "symmetry": "A″", "area_percent_of_strongest": 1, "kinetic_energy_and_motion": "O 93%; bends SbO₆ groups"}, {"frequency_cm-1": 485, "symmetry": "A″", "area_percent_of_strongest": 2, "kinetic_energy_and_motion": "O 88%; bends SbO₆ groups"}, {"frequency_cm-1": 521, "symmetry": "A′", "area_percent_of_strongest": 3, "kinetic_energy_and_motion": "O 100%; stretches Sb–O antisymmetrically"}, {"frequency_cm-1": 534, "symmetry": "A′", "area_percent_of_strongest": 2, "kinetic_energy_and_motion": "O 100%; stretches Sb–O antisymmetrically"}, {"frequency_cm-1": 537, "symmetry": "A″", "area_percent_of_strongest": 1, "kinetic_energy_and_motion": "O 100%; stretches Sb–O antisymmetrically"}, {"frequency_cm-1": 577, "symmetry": "A′", "area_percent_of_strongest": 1, "kinetic_energy_and_motion": "O 93%; stretches Sb–O antisymmetrically"}, {"frequency_cm-1": 580, "symmetry": "A″", "area_percent_of_strongest": "<1", "kinetic_energy_and_motion": "O 93%; stretches Sb–O antisymmetrically"}, {"frequency_cm-1": 584, "symmetry": "A″", "area_percent_of_strongest": "<1", "kinetic_energy_and_motion": "O 90%; stretches Sb–O antisymmetrically"}, {"frequency_cm-1": 588, "symmetry": "A′", "area_percent_of_strongest": "<1", "kinetic_energy_and_motion": "O 93%; stretches Sb–O antisymmetrically"}, {"frequency_cm-1": 605, "symmetry": "A″", "area_percent_of_strongest": "<1", "kinetic_energy_and_motion": "O 92%; stretches Sb–O antisymmetrically"}, {"frequency_cm-1": 606, "symmetry": "A′", "area_percent_of_strongest": "<1", "kinetic_energy_and_motion": "O 92%; stretches Sb–O antisymmetrically"}, {"frequency_cm-1": 625, "symmetry": "A″", "area_percent_of_strongest": "<1", "kinetic_energy_and_motion": "O 97%; stretches Sb–O antisymmetrically"}, {"frequency_cm-1": 682, "symmetry": "A″", "area_percent_of_strongest": 6, "kinetic_energy_and_motion": "O 100%; stretches Sb–O symmetrically"}, {"frequency_cm-1": 684, "symmetry": "A′", "area_percent_of_strongest": 100, "kinetic_energy_and_motion": "O 100%; stretches Sb–O symmetrically"}], "optical_modes_by_where_symmetry_allows_them": {"Raman and infrared": "28A′ + 29A″"}, "mean_electronic_permittivity": 3.81}, "structure": {"cell": {"a": 5.767, "b": 5.931, "c": 10.051, "beta": 124.88}, "sites": [["Sr", "2a", 0, 0.2077, 0], ["Ca", "2a", 0.2615, 0.2449, 0.7501], ["La", "2a", 0.5228, 0.3019, 0.4978], ["Sb", "2a", 0.7616, 0.2488, 0.2505], ["O", "2a", 0.0984, 0.2163, 0.4804], ["O", "2a", 0.4425, 0.291, 0.0194], ["O", "2a", 0.5315, 0.0674, 0.3018], ["O", "2a", 0.6254, 0.481, 0.8066], ["O", "2a", 0.878, 0.0326, 0.6934], ["O", "2a", 0.9918, 0.4433, 0.2071]], "relaxed_in": "r²SCAN", "starting_structure": "a calculated one from the Alexandria database"}, "ground_state": {"method": "r²SCAN", "program": "dft", "energy_above_hull_meV_per_atom": 0, "magnetic_order": "none"}, "notes_on_the_results": {"notes": ["In the vibration at 684 cm⁻¹, with the largest move of an atom taken as 0.1 Å, the first-order changes of length include +0.07 to +0.10 Å for Sb–O (1.99 to 2.00 Å long), −0.09 to −0.06 Å for Ca–O (2.28 to 2.31 Å long, and changing most at 2.29), −0.04 to 0.00 Å for La–O (2.41 to 2.74 Å long, and changing most at 2.45) and −0.04 to +0.01 Å for Sr–O (2.49 to 2.94 Å long, and changing most at 2.50).", "For the three strongest lines, the sites with at least 15% of the kinetic energy are: O6 (21%), O2 (20%), O4 (17%) and O3 (17%) in the A′ line at 684 cm⁻¹; O1 (31%), O6 (24%) and O2 (18%) in the A′ line at 411 cm⁻¹; La (53%) and Sr (30%) in the A″ line at 149 cm⁻¹. An element's sites are numbered in the structure's order."]}, "run_times": {"this_property": ["r²SCAN DFPT Γ-point phonons, permittivity and Born charges with their ground state (20 atoms, 36 k-points, further k-points of its own for the field's response): 54 s on 16 vCPUs (AMD EPYC).", "r²SCAN DFPT Raman tensors and χ⁽²⁾ with their ground state (20 atoms, 18 k-points, further k-points of its own for the field's response): 68 s on 16 vCPUs (AMD EPYC).", "Together these used 33 vCPU-minutes."]}}